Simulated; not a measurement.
{"formula": "Rb2KAgCl4", "space_group": "Cmcm", "property": "band gap", "method": {"name": "HSE06, without phonons or spin–orbit coupling, but for the values that name the coupling", "program": "dft"}, "values": {"band_gap_eV": 4.62, "gap_type": "direct", "valence_top_at": "Γ", "conduction_bottom_at": "Γ", "least_direct_gap_eV": 4.62, "band_gap_with_spin_orbit_eV": 4.59}, "structure": {"cell": {"a": 4.398, "b": 14.451, "c": 15.841}, "sites": [["Rb", "8f", 0, 0.3616, 0.056], ["K", "4c", 0, 0.1124, 0.25], ["Ag", "4c", 0, 0.8446, 0.25], ["Cl", "4a", 0, 0, 0], ["Cl", "4c", 0, 0.4431, 0.25], ["Cl", "8f", 0, 0.2822, 0.6347]], "relaxed_in": "r²SCAN+rVV10", "starting_structure": "a calculated one from the Alexandria database"}, "ground_state": {"method": "r²SCAN+rVV10", "program": "dft", "energy_above_hull_meV_per_atom": 61, "band_gap_eV": 3.61, "magnetic_order": "none"}, "notes_on_the_results": {"notes": ["The gap with spin–orbit coupling is HSE06's, less the 0.03 eV that the coupling takes from the gap in r²SCAN on this structure."], "on_the_method": {"known_error": "In our tests on ten ionic halides to which it gave 4 to 6 eV, HSE06 was 1.1 to 2.6 eV narrower than the measured band gap."}}, "run_times": {"this_property": ["HSE06 single point with band energies (16 atoms, 12 k-points, bands at 3 k-points): 37 s on 16 vCPUs (Intel Xeon).", "r²SCAN single point, 2 runs (16 atoms): 27 s (80 k-points) and 31 s (24 k-points) on 4 vCPUs (Intel Xeon).", "r²SCAN single point with band energies (16 atoms, 24 k-points, bands at 60 k-points): 12 s on 16 vCPUs (Intel Xeon).", "r²SCAN single point with band energies (16 atoms, 24 k-points, bands at 5 k-points): 18 s on 4 vCPUs (Intel Xeon).", "r²SCAN+SOC single point with band energies (16 atoms, 24 k-points, with a search for the band edges over many further k-points): 35 s on 16 vCPUs (Intel Xeon).", "Together these used 27 vCPU-minutes.", "Of these, the runs added for a study of the band edges with spin–orbit coupling (methods run: r²SCAN, r²SCAN+SOC) used 18 vCPU-minutes.", "A calculation may also rest on runs that weren't added for it."]}}